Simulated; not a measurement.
{"title": "On bare MnO(100), NbF₅ converts the oxide: one Mn atom leaves with F ligands, and the rest of the reagent stays", "sort": "conversion", "process": "A model of a step in thermal atomic layer etching. Materials and reagents are varied systematically, so this pair needn't be a known or workable etch.", "surface": "bare MnO(100). The reacting atom is one of the top Mn atoms, chosen for its low coordination. It starts with 5 O as neighbours.", "notation": "Each energy is that of its equation's right side less the left, so it's negative where energy is released. What isn't in square brackets is a gas.", "series": [{"series": "On oxides, NbF₅ converts the oxide: a metal atom leaves with F ligands, and the rest of the reagent stays", "what_changes": "the surface", "here": "bare MnO(100)"}, {"series": "On the (100) face of a rock-salt oxide, NbF₅ converts the oxide: a metal atom leaves with F ligands, and the rest of the reagent stays", "what_changes": "the compound", "here": "MnO"}, {"series": "On bare MnO(100), a reagent converts the oxide: one Mn atom leaves with F ligands, and the rest of the reagent stays", "what_changes": "the reagent", "here": "NbF₅"}], "method": {"slab": "The slab was cut from the crystal, at r²SCAN+rVV10's lattice, as a stoichiometric and nonpolar one whose ending the learned potential PET-MAD chose. Both its sides were relaxed in r²SCAN+rVV10 before its lowest atoms were held. Its ions start in high spin, in an antiferromagnetic order. The searches for lower electronic states keep that order, and no Hubbard U is used. For this record DFT relaxed all but the 28 held atoms of the slab's 112 (Mn₅₆O₅₆), in a periodic cell of 11.26 by 12.70 Å at 109° (1.35 nm²) that is 27.5 Å high.", "dft": "Plane-wave PAW DFT in our DFT code, with a cutoff of 570 eV (around which the plane waves fade out), a 2×2 mesh of k-points shifted from Γ by 0.5 and 0.5 of a step, Gaussian smearing of 0.02 eV and a dipole correction. Each gas is one molecule in a box, at the same cutoff. Structures were converged on r²SCAN+rVV10's own forces, to 0.03 eV/Å unless a doubt says otherwise, by our optimiser, in which a learned potential only chooses the next point. Each energy is then a single point with a search for lower electronic states, magnetic ones included. The values in HSE06-D3(BJ), rev-vdW-DF2, RPBE and ωB97M-V are such single points on r²SCAN+rVV10's structures, and not those methods' own minima or saddles. RPBE has no dispersion term, so can put a state that dispersion binds, as it does a large adsorbed molecule, far too high.", "search": "Each changed surface was searched with the potential PET-MAD-S 1.6, learned from r²SCAN without spin, with D3(BJ) added, in 432 relaxations from random starts, short hot dynamics, ligands placed anew and hops of anions. That potential was shown Mg in place of Mn. The lowest forms were then annealed and ranked again by a second learned potential, for further starts. Only forms in which every ligand is whole and bonded to some metal atom or the new centre, and no other metal atom has moved by over 1.6 Å, were counted. Those counts include a deeper search, from new starts and with more moves of anions, for the surface with 1 Nb in place of its Mn atom, and 3 F adsorbed. Molecules' shapes and spins were searched with the learned potential OrbMol-v2. DFT relaxed the lowest one or few of each, and its own lowest is given. A lower form may exist."}, "known_errors": ["This sort of step hasn't been checked against measurements on surfaces.", "A search with twice the effort and another seed led DFT to a form of one of the changed surfaces over 0.1 eV lower in 11 of 46 repeated cases (by up to 1.33 eV). Those repeats were made without any deeper search. On halides, slabs with 1.5 to 2.1 times the atoms changed 12 cases' energies by 0.076 eV on average (2.1% of their mean size), and by at most 0.22. VASP, on the same structures and where it found the same total moments, changed 26 cases' energies by 0.035 eV on average (1.3% of their mean size), and by at most 0.18. A finer k-mesh changed 24 cases' energies by 0.007 eV on average (0.2% of their mean size), and by at most 0.08.", "With two or more ligands on the atom, one search alone can miss a far lower form. ", "Molecules and crystals passed our check of the changes between like cases, against measured or tabulated enthalpies, which include the vibrations that these energies lack. r²SCAN+rVV10's mean errors, with their shares of the enthalpies' mean size, were 0.17 eV (5%) for 19 sublimations of halides, 0.10 eV (9%) for 13 gaseous dimers and adducts, 0.31 eV (33%) for 9 gas reactions that each exchange two to four F for Cl (half of it from InF₃ alone) and 0.33 eV (35%) for 4 reactions that form gaseous acetylacetonates. In the first two groups its values mostly lie above the enthalpies. On r²SCAN+rVV10's structures the four shares were 4, 8, 50 and 52% in HSE06-D3(BJ); 11, 10, 39 and 46% in rev-vdW-DF2; 43, 42, 41 and 53% in RPBE; 4, 5, 35 and 24% in ωB97M-V.", "Energies are electronic ones, extrapolated to no smearing, with no zero-point, thermal or entropy terms and no spin–orbit coupling. They hold for this slab and coverage, and the slab's size wasn't varied for this case.", "These are differences between minima. No barrier was calculated, nor any decomposition of the ligands, and each gas is the one written molecule, though some would condense or form larger ones.", "A conversion counts from the free reagent and the bare surface, so it includes the binding of all that stays. The merely adsorbed reagent may lie far lower, so a negative value doesn't show that the oxide is etched."], "values": [{"quantity": "energy of the conversion", "definition": "[the starting surface] + NbF₅ → [the surface with 1 Nb in place of its Mn atom, and 3 F adsorbed] + MnF₂", "eV": {"r²SCAN+rVV10": -0.26, "HSE06-D3(BJ)": -0.25, "rev-vdW-DF2": -0.41, "RPBE": 0.03, "ωB97M-V": 0.17}, "agreement": "The 4 methods with dispersion disagree on the sign, and span 0.58 eV, at least twice the size of r²SCAN+rVV10's value."}], "notes": ["HSE06-D3(BJ)'s values are less sure, since the program warned of the starting surface and the surface with 1 Nb in place of its Mn atom, and 3 F adsorbed (dispersion reference change).", "D3's coefficients for Mn switch near these structures, by a step of about 0.30 eV for each such atom, so HSE06-D3(BJ)'s values, and any that build on them, are less sure."], "states": {"about": "All of these are r²SCAN+rVV10's, unless a key names another method. An atom's number is its place in the cell, and a bonded neighbour is any atom within about 1.3 times the sum of the covalent radii. Atoms' moments are Hirshfeld's. A slab's gap and edges are those of the whole thin slab at its k-points, surface states and underside included, so they aren't the material's own. Those points omit Γ, so they can overstate even the slab's gap, and serve only to compare states. Where a molecule has no bound empty level, its LUMO is a state of its box. The dipole is the whole cell's, and is positive where its positive end is on top. Numbers differ from state to state. Positions are those of the reacting atom, its ligands and their bonded neighbours, or of the atoms around a vacancy, with the vacuum along +z.", "each": [{"state": "the starting surface", "formula": "Mn₅₆O₅₆", "bonded_neighbours_Å": {"Mn49": "O70 2.17, O92 2.19, O91 2.19, O96 2.21, O93 2.21"}, "bonds_that_tie_it_to_the_surface_Å": {"Mn49": [2.17, 2.19, 2.19, 2.21, 2.21]}, "bader_charges_e": {"Mn49": 1.43}, "moments_muB": {"cell": 0.0, "Mn49": 4.49, "sizes on the other Mn": "4.37 to 4.49"}, "gap_eV": {"r²SCAN+rVV10": 1.72, "HSE06-D3(BJ)": 2.97}, "band_edges_from_the_vacuum_eV": {"r²SCAN+rVV10": {"highest_filled": -3.93, "lowest_empty": -2.21}, "HSE06-D3(BJ)": {"highest_filled": -4.72, "lowest_empty": -1.75}}, "dipole_e_Å": 0.01, "positions_Å": "Mn49 -0.58 6.64 12.54; O70 -0.63 6.71 10.37; O91 1.57 6.23 12.56; O92 -1.07 4.51 12.56; O93 -2.75 7.09 12.56; O96 -0.12 8.81 12.56"}, {"state": "NbF₅", "formula": "NbF₅", "bonded_neighbours_Å": {"Nb1": "F4 1.84, F6 1.84, F5 1.84, F3 1.87, F2 1.87"}, "bader_charges_e": {"Nb1": 3.08, "F6": -0.6}}, {"state": "the surface with 1 Nb in place of its Mn atom, and 3 F adsorbed", "formula": "Mn₅₅NbO₅₆F₃", "other_starts_relaxed_by_dft_lie_higher_by_eV": [0.0, 0.1, 0.14], "bonded_neighbours_Å": {"Nb112": "O91 1.88, O92 1.94, O90 2.04, O95 2.17, O69 2.22, F113 1.88"}, "bonds_that_tie_it_to_the_surface_Å": {"Nb112": [1.88, 1.94, 2.04, 2.17, 2.22]}, "ligands'_bonds_to_metal_atoms_Å": ["F: F113–Nb112 1.88", "F: F114–Mn44 2.01, F114–Mn45 2.04", "F: F115–Mn45 1.99, F115–Mn47 2.03"], "bader_charges_e": {"Nb112": 2.84, "F113": -0.67, "F114": -0.8, "F115": -0.79, "sum over the ligands": -2.26}, "moments_muB": {"cell": -5.0, "Nb112": -0.1, "F114": 0.16, "sizes on the other Mn": "4.36 to 4.55"}, "gap_eV": {"r²SCAN+rVV10": 1.58, "HSE06-D3(BJ)": 2.81}, "band_edges_from_the_vacuum_eV": {"r²SCAN+rVV10": {"highest_filled": -4.66, "lowest_empty": -3.08}, "HSE06-D3(BJ)": {"highest_filled": -5.54, "lowest_empty": -2.73}}, "dipole_e_Å": -0.69, "positions_Å": "Mn44 -6.12 2.92 12.77; Mn45 -3.89 4.38 13.54; Mn47 -1.62 2.29 12.74; O69 -0.58 6.75 10.52; O90 1.47 6.46 12.50; O91 -0.71 4.83 12.49; O92 -2.38 7.27 12.55; O95 -0.05 8.79 12.52; Nb112 -0.54 6.69 12.73; F113 -0.46 6.78 14.61; F114 -5.49 3.62 14.55; F115 -2.24 3.51 14.25"}, {"state": "MnF₂", "formula": "MnF₂", "other_starts_relaxed_by_dft_lie_higher_by_eV": [0.0], "bonded_neighbours_Å": {"Mn1": "F2 1.78, F3 1.78"}, "bader_charges_e": {"Mn1": 1.46, "F2": -0.73, "F3": -0.73}, "moments_muB": {"molecule": 5.0, "Mn1": 4.77, "F2": 0.12, "F3": 0.12}, "homo_lumo_gap_eV": {"r²SCAN+rVV10": 4.09, "HSE06-D3(BJ)": 5.28}, "positions_Å": "Mn1 8.01 8.00 8.00; F2 8.08 9.47 9.00; F3 7.92 6.53 7.00"}]}, "run_times": ["r²SCAN+rVV10 relaxation in our DFT code, with the learned potential PET-MAD choosing the steps, 7 runs (112 to 115 atoms): 823 to 6,735 s each on 16 vCPUs (AMD EPYC, Intel Xeon).", "r²SCAN+rVV10 single point in our DFT code, with a search for lower electronic states, 5 runs (112 to 115 atoms): 532 to 1,315 s each on 16 vCPUs (AMD EPYC, Intel Xeon).", "search for low forms with the learned potential PET-MAD and D3(BJ), 4 runs (113 to 115 atoms): 941 to 2,739 s each on 16 vCPUs (AMD EPYC, Intel Xeon).", "search for low forms with the learned potential PET-MAD and D3(BJ) (112 atoms): 2,077 s on 32 vCPUs (AMD EPYC).", "rev-vdW-DF2 single point in our DFT code, with a search for lower electronic states, 2 runs (112 to 115 atoms): 159 to 471 s each on 16 vCPUs (AMD EPYC, Intel Xeon).", "RPBE single point in our DFT code, with a search for lower electronic states, 2 runs (112 to 115 atoms): 167 to 381 s each on 16 vCPUs (AMD EPYC).", "HSE06-D3(BJ) single point in our DFT code, with a search for lower electronic states (112 atoms): 60 s on one H200.", "ωB97M-V single point in our DFT code, with a search for lower electronic states, 2 runs (112 to 115 atoms): 143 to 181 s each on one H100.", "search for a molecule's low forms with the learned potential OrbMol-v2, 2 runs (3 to 6 atoms): 15 to 16 s each on 8 vCPUs (AMD EPYC, Intel Xeon).", "r²SCAN+rVV10 relaxation of a molecule in our DFT code, with the learned potential OrbMol-v2 choosing the steps, 3 runs (3 to 6 atoms): 16 to 87 s each on 16 vCPUs (AMD EPYC, Intel Xeon).", "r²SCAN+rVV10 single point of a molecule in our DFT code, with a search for lower electronic states, 3 runs (3 to 6 atoms): 39 to 87 s each on 8 vCPUs (AMD EPYC).", "rev-vdW-DF2 single point of a molecule in our DFT code, with a search for lower electronic states, 2 runs (3 to 6 atoms): 20 to 53 s each on 8 vCPUs (AMD EPYC, Intel Xeon).", "RPBE single point of a molecule in our DFT code, with a search for lower electronic states, 2 runs (3 to 6 atoms): 11 to 21 s each on 8 vCPUs (AMD EPYC).", "HSE06-D3(BJ) single point of a molecule in our DFT code, with a search for lower electronic states (6 atoms): 12 s on one H200.", "ωB97M-V single point of a molecule in our DFT code, with a search for lower electronic states (6 atoms): 12 s on one H200.", "anneals by molecular dynamics, and relaxations with a learned potential, and not DFT (115 atoms): 95 s on one shared H100.", "HSE06-D3(BJ) single point in our DFT code, with a search for lower electronic states (115 atoms): 65 s on one H100.", "HSE06-D3(BJ) single point of a molecule in our DFT code, with a search for lower electronic states (3 atoms): 12 s on one H100.", "ωB97M-V single point of a molecule in our DFT code, with a search for lower electronic states (3 atoms): 17 s on one H100."]}